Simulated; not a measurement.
{"formula": "Na14Cd2O9", "space_group": "P-3", "property": "point defect", "of": {"defect": "In on Cd's site"}, "method": {"name": "HSE06 supercell at one k-point, with the atoms held where r²SCAN left them after a search in PBEsol, and corrected for its size", "program": "VASP 6.6.1, with our DFT code for the band gap and the permittivities, and pydefect 0.10.1 for the correction"}, "notes": ["Charges from +1 to −1 were calculated, in a supercell of 75 atoms whose images lie 11.5 Å apart. There, at one mean-value k-point, away from Γ, VASP relaxed eight defect structures with PBEsol, and then, with r²SCAN, the best at each charge that the defect held. A relaxation stops, often at its first step in the second functional, once it is predicted to gain under 4 meV more in the first or 8 meV in the second, and that gain is counted. One that runs out of steps may have up to 50 meV left. The size correction (after Kumagai and Oba) uses a static permittivity of 6.6 to 7.7 by axis.", "Only the nearest neighbours are listed, so longer bonds may be left out.", "The remaining notes are on the crystal's structure and ground state.", "The gap of an oxide of Zn, Cd, In or tetravalent Sn in r²SCAN is often half the real one."], "caution": "Some of these results are doubtful; see the notes after them.", "values": {"host_band_gap_eV": 2.89, "stable_charges": [1, 0], "transition_levels": [{"charges": "+1/0", "above_valence_band_eV": 2.79, "below_conduction_band_eV": 0.09, "kind": "shallow donor"}]}, "structure": {"cell": {"a": 6.728, "c": 9.374}, "sites": [["Na", "2c", 0, 0, 0.2539], ["Na", "6g", 0.0411, 0.3583, 0.0922], ["Na", "6g", 0.0609, 0.6867, 0.4094], ["Cd", "2d", "1/3", "2/3", 0.7403], ["O", "1a", 0, 0, 0], ["O", "2d", "1/3", "2/3", 0.9753], ["O", "6g", 0.0388, 0.6947, 0.6598]], "relaxed_in": "r²SCAN", "starting_structure": "a calculated one from the Materials Project"}, "ground_state": {"method": "r²SCAN", "program": "our DFT code", "energy_above_hull_meV_per_atom": 2, "magnetic_order": "none"}, "notes_on_the_results": {"notes": ["VASP then ran HSE06 on two of the defect's structures and on the perfect cell, with the atoms held. Those are the states that were stable in r²SCAN or might become so, and the hybrid hasn't tested any other charge. The valence-band top is the perfect cell's highest level, moved by r²SCAN's step from its k-point to the true top, and the gap of 2.9 eV is HSE06's by our DFT code.", "As the Fermi level rises through the gap, the defect's charge goes from +1 to 0. (+1/0) is shallow: no deeper state of its electron was found, and a hydrogen-like model with a calculated band mass of 0.36 free-electron masses binds it by roughly 0.091 eV. No negative state was found to be stable in the gap.", "Counting from the valence-band top, the study from r²SCAN's energies, in the same gap, has (+1/0) shallow, about 0.091 eV from the conduction-band bottom by a hydrogen-like model.", "At a charge of +1, it has 4 O at 2.09 Å, where Cd had 4 O at 2.21 Å.", "At a charge of −1 the extra electrons spread widely from each of the search's usual starting structures that settled in PBEsol, whose conduction band lies too low. So three distorted starting structures were relaxed again at a k-point where that band lies 0.67 eV higher. None gave a settled structure with those electrons localised in the gap. A DX centre isn't ruled out.", "A shallow level's depth isn't the hybrid's own, since the model takes its mass and permittivity from the study in r²SCAN. HSE06 often makes so wide a gap too narrow, by a few tenths of an eV or, in the widest, by over 2 eV, so levels may lie further from one edge or both than is given, and one just inside the true gap may be missed."], "on_the_method": {"known_error": "Twenty donors' levels were 0.13 eV from measured ones on average, but the eight deeper than 0.1 eV were 0.3 off and the worst 1.2."}}, "run_times": {"this_property": ["Our DFT code, r²SCAN single point (25 atoms, 24 k-points): 13 s on 4 vCPUs (AMD EPYC).", "Our DFT code, HSE06 single point (25 atoms, 24 k-points): 55 s on 16 vCPUs (AMD EPYC).", "Our DFT code, r²SCAN single point with band energies (25 atoms, 48 k-points, bands at 4 k-points): 16 s on 4 vCPUs (AMD EPYC).", "Our DFT code, r²SCAN DFPT Γ-point phonons, permittivity and Born charges with their ground state (25 atoms, 48 k-points, further k-points of its own for the field's response): 73 s on 16 vCPUs (AMD EPYC).", "pydefect, finite-size charge corrections, 8 runs: 2 to 3 s each on 4 vCPUs, summing to 20 s.", "Its runs, timed or not, include those on the perfect crystal, and the semilocal search for the defect's structures."]}}